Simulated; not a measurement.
{"formula": "Sr3B2S6", "space_group": "C2/m", "property": "spin–orbit splittings at the band edges", "method": {"name": "r²SCAN with spin–orbit coupling", "program": "dft", "known_error": "In our tests on 11 semiconductors with no atom heavier than tellurium, r²SCAN's split-off energies were typically 5% under the measured ones (in Carrier and Wei, arXiv:cond-mat/0403409), while its gaps are usually too narrow, and its spin splittings have had only one test against measurement (Sakano et al., arXiv:1205.3005)."}, "notes": ["The bands, and so the gap, were made self-consistent with spin–orbit coupling, with no atom moved.", "The crystal has an inversion, which with time reversal keeps every level twofold, so no band's spins are split.", "Coordinates of k are in the reciprocal axes of the conventional cell.", "The remaining notes are on the crystal's structure and ground state.", "The gap in r²SCAN is typically 20 to 30% too narrow, by our tests."], "caution": "The crystal's structure or ground state is in some doubt; see the notes after the results.", "structure": {"cell": {"a": 7.123, "b": 6.491, "c": 11.605, "beta": 100.73}, "sites": [["Sr", "2a", 0, 0, 0], ["Sr", "4i", 0.1759, 0, 0.3513], ["B", "4i", 0.2511, 0, 0.761], ["S", "4i", 0.3053, 0, 0.6111], ["S", "8j", 0.1969, 0.2382, 0.8274]], "relaxed_in": "r²SCAN", "starting_structure": "a calculated one from the Alexandria database"}, "values": {"r²SCAN_gap_without_the_coupling_eV": 2.49, "r²SCAN_gap_with_the_coupling_eV": 2.48, "valence_top_at": "zone-boundary point k = (1, 0, −0.5)", "conduction_bottom_at": "near k = (0.24, 0, −0.51)", "valence_spin_splitting_meV": 0, "valence_spin_splitting_coefficient_α_eV_Å": 0, "conduction_spin_splitting_meV": 0, "conduction_spin_splitting_coefficient_α_eV_Å": 0}, "ground_state": {"method": "r²SCAN", "program": "dft", "energy_above_hull_meV_per_atom": 85, "magnetic_order": "none"}, "notes_on_the_results": {"notes": ["Without the coupling, neither edge is a threefold level that lies clear of the other bands, so no split-off energy is given.", "The remaining notes are on the crystal's structure and ground state.", "The crystal lies 85 meV per atom above another structure of this formula, a measured one (COD 1510829) in space group C2/c."]}, "run_times": {"this_property": ["r²SCAN+SOC single point with band energies (11 atoms, 36 k-points, with a search for the band edges over many further k-points): 17 s on 16 vCPUs (AMD EPYC)."]}}